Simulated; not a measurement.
{"formula": "BaSrTi2O6", "space_group": "I4mm", "property": "vacancy", "of": {"defect": "O vacancy", "site": ["O", "4b", 0, 0.5, 0.0125], "charge": 0}, "method": {"name": "r²SCAN supercell, relaxed in a fixed cell", "program": "dft", "known_error": "In 25 pure metals the vacancy's energy was 0.3 eV from the measured one on average and up to 1.1 eV off, and O's in twelve oxides 0.8 eV and up to 1.9; no alloy or metallic compound was checked, and of magnetic compounds only two oxides, whose O vacancies were 0.3 and 0.9 eV too high."}, "notes": ["It is in a supercell of 80 atoms that repeats every 11.1 Å.", "In the compound the chemical potential of O is at most its element's, and wherever it is lower, the vacancy costs less by as much.", "This functional tends to spread electrons that may really be localised, with a distortion and a deep level, and no starting structure was made to localise one.", "Only the neutral defect was calculated, though in a crystal with a gap a charged one may cost less.", "An element's sites are numbered in the order in which the structure lists them.", "The remaining notes are on the crystal's structure and ground state.", "The gap in r²SCAN is typically 20 to 30% too narrow, by our tests."], "caution": "Some of these results are doubtful; see the notes after them.", "structure": {"cell": {"a": 5.574, "c": 8.021}, "sites": [["Ba", "2a", 0, 0, 0], ["Sr", "2a", 0, 0, 0.4944], ["Ti", "4b", 0, 0.5, 0.2428], ["O", "4b", 0, 0.5, 0.0125], ["O", "8c", 0.2489, 0.2489, 0.2593]], "relaxed_in": "r²SCAN", "starting_structure": "an ordered model of a disordered alloy, made by putting other elements into a structure from the Materials Project or the Crystallography Open Database and relaxing it with the learned potential PET-OMat"}, "values": {"formation_energy_with_its_atom_put_in_its_element_eV": 5.21, "the_same_with_no_atom_moved_eV": 6.49, "element_as": "O₂ molecules", "change_of_net_moment_muB": 0.0}, "ground_state": {"method": "r²SCAN", "program": "dft", "energy_above_hull_meV_per_atom": 10, "magnetic_order": "none"}, "notes_on_the_results": {"notes": ["Of the sites that DFT relaxed, the cheapest is O1.", "Relaxing moves the nearest atoms: 2 Ti by 0.11 to 0.37 Å outwards.", "The crystal's gap in r²SCAN is 2.26 eV, and the vacancy leaves 2.0 electrons in the conduction band or near it. Electrons or holes crowd the band of so small a cell, and an estimate of that, 0.23 eV, has been taken off the energy. Even so, the vacancy's energy can lie 0.5 eV from a lone one's.", "A learned potential (PET-OMat) gave DFT its first guesses, and found no other low minimum by pushing the atoms around this vacancy. From the undistorted crystal, DFT reached the same energy. Also relaxed: O2, 0.12 eV higher (its largest move is Ti's 0.24 Å and its highest filled level lies about 2.4 eV above the valence band)."]}, "run_times": {"this_property": ["The learned potential PET-OMat, relaxations of a supercell with a vacancy (79 atoms, 2 defect positions): 66 s on 16 vCPUs (AMD EPYC).", "r²SCAN relaxation in a fixed cell, 4 runs (2×2×2 k-mesh): from 29 s (79 atoms, 6 steps) to 49 s (79 atoms, 11 steps) on 16 vCPUs (AMD EPYC), summing to 2.5 min.", "r²SCAN single point, 9 runs (79 atoms): from 20 s (2×2×2 k-mesh) to 75 s (2×2×2 k-mesh, spin-polarised) on 16 vCPUs (AMD EPYC), summing to 5.3 min.", "r²SCAN single point, 3 runs: from 6 s (10 atoms, 4×4×4 k-mesh) to 80 s (79 atoms, 2×2×2 k-mesh) on 4 vCPUs (AMD EPYC), summing to 94 s.", "Together these used 2.5 vCPU-hours.", "Its runs, timed or not, include those on the perfect crystal, but not any shared ones behind its element's energy."]}}